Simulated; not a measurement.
{"formula": "Au2AgGe", "space_group": "Fm-3m", "property": "Bader charges", "method": {"name": "r²SCAN, with Bader's analysis of the density", "program": "our DFT code", "known_error": "In our tests on over 100 crystals, our DFT code's and VASP's mean charges of an element differed by 0.01 e in the median, and by about 0.3 e at most, in perchlorates, where our DFT code's match a calculation with all the electrons."}, "notes": ["A Bader charge is not an oxidation state: in a salt it's usually smaller, and in an alloy it also counts how the atoms share the space.", "Our own script averages the atoms' charges, and gives any maximum of the density on a bond between two like atoms of a non-metal or metalloid to those atoms.", "Electrons between the atoms, as in an electride, count as an atom's unless the density has a maximum there.", "The values leave out spin–orbit coupling."], "values": {"mean_charges_e": {"Au": -0.34, "Ag": 0.26, "Ge": 0.43}, "mean_basin_volumes_Å3": {"Au": 19.9, "Ag": 15.7, "Ge": 15.6}}, "structure": {"cell": {"a": 6.574}, "sites": [["Au", "8c", 0.25, 0.25, 0.25], ["Ag", "4a", 0, 0, 0], ["Ge", "4b", 0.5, 0.5, 0.5]], "relaxed_in": "r²SCAN", "starting_structure": "a calculated one from the Alexandria database"}, "ground_state": {"method": "r²SCAN", "program": "our DFT code", "energy_above_hull_meV_per_atom": 132, "magnetic_order": "none"}, "run_times": {"this_property": ["Our DFT code, r²SCAN single point with Bader charges (4 atoms, 14×14×14 k-mesh): 11 s on 4 vCPUs (AMD EPYC)."]}}